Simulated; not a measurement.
{"formula": "TeSe3O", "space_group": "P1", "property": "Seebeck coefficient against doping and temperature", "of": {"carriers": "holes"}, "method": {"name": "Boltzmann equation at a constant relaxation time, on r²SCAN's bands with spin–orbit coupling and without rVV10", "program": "The DFT code and BoltzTraP2 26.3.1", "known_error": "In our only tests with gaps over 1 eV in r²SCAN, on three oxides and TiCoSb, whose gaps reach 2.2 eV, it fell short of all 14 measured coefficients, typically by a third. Our checks add no k-points between the lines that a note describes, so a value can occasionally be off by several times what they show, above all where many bands cross near an edge, as in a supercell."}, "notes": ["Each mass is that of one parabolic band with as many holes and the same conductivity or Seebeck coefficient. Those are of the holes alone, and count the undoped crystal's own among them.", "The values without an axis are for grains of all orientations side by side. In so low a symmetry the axes are the conductivity's principal ones, which are found anew at each doping and temperature.", "While one sign of carrier conducts, the coefficient depends on how the relaxation time changes with energy, and not on its length. The second set of values has scattering in proportion to the density of states, which in doped crystals missed measurements by more, nearly always falling short, and sometimes had the wrong sign.", "The highest power factor is sought among the dopings of 10¹⁷ to 10²¹ per cm³ that give the coefficient the carriers' own sign, and leave the Fermi level within 0.5 eV of the gap.", "Doping only moves the Fermi level in the static crystal's bands, which is crude at 10²¹ per cm³. Phonon drag and polarons are left out, and whether the crystal can be so doped or so heated isn't calculated.", "The remaining notes are on the crystal's structure and ground state.", "The gap in r²SCAN+rVV10 is typically 20 to 30% too narrow, by our tests.", "With spin–orbit coupling a gap in r²SCAN+rVV10 is usually too narrow, so it needn't be nearer the real one than the gap without."], "caution": "Some of these results are doubtful; see the notes after them.", "structure": {"cell": {"a": 4.292, "b": 6.213, "c": 9.954, "alpha": 101.27, "beta": 98.02, "gamma": 95.71}, "sites": [["Te", "1a", 0, 0, 0], ["Te", "1a", 0.3267, 0.5529, 0.8576], ["Se", "1a", 0.1193, 0.5622, 0.3597], ["Se", "1a", 0.2708, 0.9002, 0.7171], ["Se", "1a", 0.2645, 0.2219, 0.4055], ["Se", "1a", 0.4219, 0.3339, 0.0748], ["Se", "1a", 0.8498, 0.7148, 0.5411], ["Se", "1a", 0.8767, 0.9728, 0.251], ["O", "1a", 0.3326, 0.8015, 0.0154], ["O", "1a", 0.7718, 0.6078, 0.887]], "relaxed_in": "r²SCAN+rVV10", "starting_structure": "a calculated one from the Alexandria database"}, "values": {"net_doping_per_cm3": [1e+18, 1e+19, 1e+20, 1e+21], "seebeck_coefficient_microvolt_per_K": {"300 K": [513, 318, 143, 44], "600 K": [614, 417, 227, 83], "900 K": [660, 476, 282, 112]}, "seebeck_coefficient_with_scattering_by_density_of_states_microvolt_per_K": {"300 K": [453, 259, 94, -14], "600 K": [546, 349, 161, 7], "900 K": [596, 404, 210, 38]}, "seebeck_coefficient_by_axis_microvolt_per_K": {"best conducting": {"300 K": [512, 317, 142, 42], "600 K": [611, 414, 224, 79], "900 K": [663, 470, 276, 108]}, "second": {"300 K": [515, 320, 146, 48], "600 K": [620, 422, 234, 89], "900 K": [665, 484, 290, 117]}, "third": {"300 K": [512, 317, 143, 49], "600 K": [618, 420, 231, 94], "900 K": [642, 485, 292, 125]}}, "conductivity_over_relaxation_time_1e18_per_ohm_m_s": {"300 K": [0.03, 0.3, 2.8, 20], "600 K": [0.026, 0.26, 2.5, 17], "900 K": [0.021, 0.2, 2.0, 15]}, "conductivity_over_relaxation_time_by_axis_1e18_per_ohm_m_s": {"best conducting": {"300 K": [0.058, 0.57, 5.4, 37], "600 K": [0.049, 0.48, 4.6, 32], "900 K": [0.039, 0.38, 3.6, 26]}, "second": {"300 K": [0.021, 0.21, 2.0, 15], "600 K": [0.019, 0.19, 1.8, 14], "900 K": [0.016, 0.15, 1.5, 11]}, "third": {"300 K": [0.011, 0.11, 1.1, 7.1], "600 K": [0.0099, 0.098, 0.94, 6.7], "900 K": [0.0084, 0.081, 0.78, 5.9]}}, "undoped_seebeck_coefficient_microvolt_per_K": {"600 K": 327, "900 K": 225}, "undoped_seebeck_coefficient_with_scattering_by_density_of_states_microvolt_per_K": {"600 K": 750, "900 K": 500}, "undoped_seebeck_coefficient_by_axis_microvolt_per_K": {"best conducting": {"600 K": 720, "900 K": 494}, "second": {"600 K": -109, "900 K": -62}, "third": {"600 K": 17, "900 K": 17}}, "undoped_conductivity_over_relaxation_time_1e18_per_ohm_m_s": {"600 K": 3.6e-05, "900 K": 0.0036}, "undoped_conductivity_over_relaxation_time_by_axis_1e18_per_ohm_m_s": {"best conducting": {"600 K": 5.4e-05, "900 K": 0.0053}, "second": {"600 K": 3.2e-05, "900 K": 0.0033}, "third": {"600 K": 2.4e-05, "900 K": 0.0023}}, "undoped_carriers_of_each_sign_per_cm3": {"600 K": 910000000000000.0, "900 K": 1.1e+17}, "fermi_level_below_the_valence_band_top_eV": {"300 K": [-0.09, -0.03, 0.06, 0.24], "600 K": [-0.24, -0.12, 0.01, 0.21], "900 K": [-0.42, -0.24, -0.06, 0.18]}, "conductivity_mass_in_electron_masses": {"300 K": [0.94, 0.95, 1.0, 1.4], "600 K": [1.1, 1.1, 1.1, 1.6], "900 K": [1.4, 1.4, 1.4, 1.9]}, "seebeck_mass_in_electron_masses": {"300 K": [1.2, 1.2, 1.2, 1.5], "600 K": [1.3, 1.3, 1.3, 1.5], "900 K": [1.3, 1.4, 1.4, 1.4]}, "highest_power_factor_over_relaxation_time_1e10_W_per_m_K2_s": {"300 K": 5.8, "600 K": 15, "900 K": 22}, "doping_at_that_power_factor_per_cm3": {"300 K": 1e+20, "600 K": 3e+20, "900 K": 4e+20}, "seebeck_coefficient_at_that_power_factor_microvolt_per_K": {"300 K": 131, "600 K": 146, "900 K": 170}, "gap_of_these_bands_eV": 1.25}, "ground_state": {"method": "r²SCAN+rVV10", "program": "dft", "energy_above_hull_meV_per_atom": 111, "magnetic_order": "none"}, "notes_on_the_results": {"notes": ["The undoped crystal's own electrons and holes change the coefficient by 10 μV/K or more up to 10¹⁸ per cm³ at 900 K, and the second set's often at heavier doping and lower temperature too. Those values hang on the gap, and on giving electrons and holes the same relaxation time. r²SCAN usually makes a gap too narrow. HSE06 gives these bands a gap of 1.70 eV.", "The bands have a gap of 1.25 eV, against a gap of 1.37 eV without spin–orbit coupling.", "Within 0.3 eV of their top, the valence bands have maxima at a point near k = (−0.52, 0.4, 0.15) (2 valleys, in one spin–orbit branch) and at a point near k = (−0.06, 0.42, 0.35) (2 valleys, in one spin–orbit branch, 0.27 eV lower). Here k is in the reciprocal axes of the conventional cell. Valleys with a barrier of under 15 meV between them count as one. Where the coupling parts the spins, a valley that is named for a point may lie beside it. Where two bands cross, the interpolation can make the crossing look like a valley.", "The sums count the calculated bands' states within 1.2 eV of the band edges, with BoltzTraP2's limit on the Fermi function's argument (fd._FD_XMAX) set to 60. For the second set, our script finds the mean squared velocity at each energy in bins of 0.005 meV, on up to eight randomly shifted k-meshes.", "BoltzTraP2 interpolated the bands from 1,749 k-points that symmetry leaves distinct, and misses further points near the edges by about 1 meV. The crystal's lattice planes lie up to 9.6 Å apart, so each k-point near a band edge was put on a line of 12 across the zone, at right angles to those planes. As a check, the sums were repeated with lines of half as many, and with a Fourier series that is smoother from one line to the next, each time with other random shifts. That changes the given tables of Seebeck coefficients and conductivities by 1% or less, with a coefficient's size taken as at least 86 μV/K and at most 500.", "The undoped values hang on the gap, and the coefficient above all on the assumption that electrons and holes have the same relaxation time. At 600 K they hold only for a perfect crystal, since a real one's defects can outnumber so few carriers. At 300 K so few carriers cross the gap that they aren't given."]}, "run_times": {"this_property": ["r²SCAN single point, 2 runs (10 atoms): 13 s (40 k-points) and 36 s (162 k-points) on 4 vCPUs (Intel Xeon 6975P-C).", "r²SCAN single point with band energies, 2 runs (10 atoms, 40 k-points): 20 s (bands at 97 k-points) and 48 s (bands at 155 k-points) on 4 vCPUs.", "r²SCAN single point with band energies (10 atoms, 40 k-points, bands at 45 k-points): 3 s on one H100 GPU.", "r²SCAN+SOC single point with band energies, 4 runs (10 atoms, 40 k-points): from 46 s (bands at 82 k-points) to 84 s (bands at 152 k-points) on 16 vCPUs (AMD EPYC), summing to 4.2 min.", "r²SCAN+SOC single point with band energies, 5 runs (10 atoms, 40 k-points): from 2.3 min to 4.8 min (both of those: bands at 249 k-points) on 16 vCPUs (Intel Xeon), summing to 17 min.", "BoltzTraP2, band interpolation and Boltzmann transport, 3 runs (10 atoms, 18 bands): from 45 s to 46 s (both of those: 1,749 irreducible k-points) on 4 vCPUs (Intel Xeon), summing to 2.3 min.", "BoltzTraP2, band interpolation and search for valleys (10 atoms, 18 bands, 509 irreducible k-points): 6 s on 4 vCPUs (AMD EPYC).", "Together these used 5.9 vCPU-hours and 3 s of an H100."]}}